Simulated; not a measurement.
{"formula": "NH2TeF5", "space_group": "P2_1", "property": "band gap", "method": {"name": "HSE06, without phonons or spin–orbit coupling, but for the values that name the coupling", "program": "dft", "known_error": "In our tests on crystals of molecules or rare-gas atoms, HSE06's gap was 2 to 4.6 eV narrower than our G₀W₀'s and 3.8 narrower than one measured band gap, though 0.3 above one edge of absorption."}, "notes": ["The change that spin–orbit coupling makes to the gap is from HSE06 made self-consistent with it.", "Coordinates of k are in the reciprocal axes of the conventional cell."], "structure": {"cell": {"a": 5.096, "b": 8.757, "c": 5.104, "beta": 112.17}, "sites": [["N", "2a", 0.2649, 0, 0.5046], ["H", "2a", 0.2958, 0.0255, 0.7091], ["H", "2a", 0.456, 1.0014, 0.4838], ["Te", "2a", 0.0206, 0.1542, 0.2614], ["F", "2a", 0.2083, 0.6551, 0.5278], ["F", "2a", 0.2225, 0.7964, 0.9769], ["F", "2a", 0.2206, 0.51, 0.9776], ["F", "2a", 0.2263, 0.1572, 0.0259], ["F", "2a", 0.2228, 0.3235, 0.46]], "relaxed_in": "r²SCAN+rVV10", "starting_structure": "a measured one from the Crystallography Open Database"}, "values": {"band_gap_eV": 4.63, "gap_type": "indirect", "valence_top_at": "zone-boundary point k = (0.5, 0, −0.5)", "conduction_bottom_at": "Γ", "least_direct_gap_eV": 4.8, "least_direct_gap_at": "Γ", "band_gap_with_spin_orbit_eV": 4.64, "least_direct_gap_with_spin_orbit_eV": 4.81}, "ground_state": {"method": "r²SCAN+rVV10", "program": "dft", "energy_above_hull_meV_per_atom": 207, "band_gap_eV": 3.45, "band_gap_with_spin_orbit_eV": 3.46, "magnetic_order": "none"}, "notes_on_the_results": {"notes": ["The remaining notes are on the crystal's structure and ground state.", "Its volume ends 8% smaller than in the measured structure from which it began. The calculation leaves out thermal and zero-point expansion."]}, "run_times": {"this_property": ["HSE06 single point (18 atoms, 32 k-points): 30 s on 16 vCPUs (Intel Xeon).", "HSE06 single point with band energies (18 atoms, 18 k-points, bands at 1 k-point): 14 s on 16 vCPUs (Intel Xeon).", "HSE06+SOC single point with band energies (18 atoms, 18 k-points, bands at 1 k-point): 84 s on 16 vCPUs (Intel Xeon).", "Together these used 34 vCPU-minutes."]}}